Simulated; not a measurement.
{"formula": "CsYHgSe3", "space_group": "Cmcm", "property": "formation and cohesive energy", "units": {"formation energy": "eV per atom", "cohesive energy": "eV per atom"}, "notes": ["The measured volume is a single paper's, mostly at room temperature, and other papers' can differ from it by 1 or 2%.", "These energies are for 0 K, without zero-point motion, and without spin–orbit coupling unless their method names it.", "The starting structure is a measured one from the Crystallography Open Database, with 12 atoms in the primitive cell.", "A method without structure_from relaxed the crystal itself. Its time sums all of its runs on this crystal, with any search of magnetic orders. A method with structure_from starts from that ground state, whose runs its time leaves out, and so does one with relaxed_again_from, which then relaxes the crystal by its own method. Runs on elements and free atoms, which many crystals share, are mostly left out too. Machines differ, so like runs' times can differ severalfold. K-points are counted before symmetry."], "calculated": {"the local density approximation": [{"method": "LDA", "program": "our DFT code", "notes": ["Its PAW files were made for PBE, and in tests two programs' LDA formation energies typically differed by 0.01 eV per atom, and by 0.02 in oxides."], "values": {"formation energy": -1.284}, "volume_above_measured_percent": -5.5, "vCPU_hours": 0.064, "longest_run": "Our DFT code, LDA relaxation (12 atoms, 48 k-points, 6 steps): 15 s on 4 vCPUs (AMD EPYC)"}], "GGAs": [{"method": "BLYP", "program": "our DFT code", "values": {"formation energy": -1.223}, "volume_above_measured_percent": 15.8, "vCPU_hours": 0.099, "longest_run": "Our DFT code, BLYP relaxation (12 atoms, 24 k-points, 8 steps): 18 s on 4 vCPUs (AMD EPYC)"}, {"method": "PBE", "program": "VASP 6.6.1", "values": {"formation energy": -1.252}, "volume_above_measured_percent": 7.0, "notes_on_the_results": {"notes": ["Its formation energy is from bcc Cs (space group Im-3m), hcp Y (space group P6_3/mmc), simple cubic Hg (space group Pm-3m, not its usual form) and trigonal Se (space group P3_121)."]}}, {"method": "PBE", "program": "our DFT code", "values": {"formation energy": -1.252}, "volume_above_measured_percent": 6.9, "vCPU_hours": 0.062, "longest_run": "Our DFT code, PBE single point with band energies (12 atoms, 24 k-points, bands at 49 k-points): 15 s on 4 vCPUs (AMD EPYC)"}, {"method": "PBEsol", "program": "our DFT code", "values": {"formation energy": -1.265}, "volume_above_measured_percent": -0.7, "vCPU_hours": 0.066, "longest_run": "Our DFT code, PBEsol single point with band energies (12 atoms, 48 k-points, bands at 49 k-points): 15 s on 4 vCPUs (AMD EPYC)"}, {"method": "PBEsol", "program": "VASP 6.6.1", "values": {"formation energy": -1.263}, "volume_above_measured_percent": -0.6}, {"method": "revPBE", "program": "our DFT code", "values": {"formation energy": -1.18}, "volume_above_measured_percent": 12.6, "vCPU_hours": 0.07, "longest_run": "Our DFT code, revPBE relaxation (12 atoms, 24 k-points, 8 steps): 18 s on 4 vCPUs (AMD EPYC)"}, {"method": "RPBE", "program": "our DFT code", "values": {"formation energy": -1.158}, "volume_above_measured_percent": 14.4, "vCPU_hours": 0.1, "longest_run": "Our DFT code, RPBE relaxation (12 atoms, 24 k-points, 8 steps): 17 s on 4 vCPUs (AMD EPYC)", "notes_on_the_results": {"notes": ["Its formation energy is from bcc Cs (space group Im-3m), hcp Y (space group P6_3/mmc), fcc Hg (space group Fm-3m, not its usual form) and trigonal Se (space group P3_121)."]}}], "GGAs with dispersion forces": [{"method": "BEEF-vdW", "program": "VASP 6.6.1", "values": {"formation energy": -1.221}, "volume_above_measured_percent": 9.3, "notes_on_the_results": {"notes": ["Its formation energy is from bcc Cs (space group Im-3m), hcp Y (space group P6_3/mmc), fcc Hg (space group Fm-3m, not its usual form; BEEF-vdW hardly binds mercury, so this is a much expanded insulator, and not the metal) and trigonal Se (space group P3_121)."]}}, {"method": "optB86b-vdW", "program": "VASP 6.6.1", "values": {"formation energy": -1.288}, "volume_above_measured_percent": 0.4}, {"method": "PBE+D3", "program": "our DFT code", "values": {"formation energy": -1.262}, "volume_above_measured_percent": 0.3, "vCPU_hours": 0.067, "longest_run": "Our DFT code, PBE+D3 relaxation (12 atoms, 24 k-points, 7 steps): 14 s on 4 vCPUs (AMD EPYC)"}, {"method": "rev-vdW-DF2", "program": "VASP 6.6.1", "values": {"formation energy": -1.274}, "volume_above_measured_percent": 0.7}, {"method": "revPBE+D3", "program": "our DFT code", "values": {"formation energy": -1.24}, "volume_above_measured_percent": 0.0, "vCPU_hours": 0.068, "longest_run": "Our DFT code, revPBE+D3 single point with band energies (12 atoms, 48 k-points, bands at 49 k-points): 15 s on 4 vCPUs (AMD EPYC)"}, {"method": "rVV10", "program": "VASP 6.6.1", "values": {"formation energy": -1.231}, "volume_above_measured_percent": 3.9}, {"method": "vdW-DF-cx", "program": "VASP 6.6.1", "values": {"formation energy": -1.284}, "volume_above_measured_percent": -0.7}, {"method": "vdW-DF2", "program": "VASP 6.6.1", "values": {"formation energy": -1.226}, "volume_above_measured_percent": 13.2, "notes_on_the_results": {"notes": ["Its formation energy is from bcc Cs (space group Im-3m), hcp Y (space group P6_3/mmc), fcc Hg (space group Fm-3m, not its usual form) and trigonal Se (space group P3_121)."]}}, {"method": "vdW-DF3-opt2", "program": "VASP 6.6.1", "values": {"formation energy": -1.274}, "volume_above_measured_percent": -0.1}], "meta-GGAs": [{"method": "LAK", "program": "VASP 6.6.1", "values": {"formation energy": -1.325}, "volume_above_measured_percent": 8.1, "notes_on_the_results": {"notes": ["Its formation energy is from bcc Cs (space group Im-3m), hcp Y (space group P6_3/mmc, ferromagnetic in LAK, unlike the real metal), fcc Hg (space group Fm-3m, not its usual form) and trigonal Se (space group P3_121)."]}}, {"method": "MS2", "program": "VASP 6.6.1", "values": {"formation energy": -1.351}, "volume_above_measured_percent": 3.0, "notes_on_the_results": {"notes": ["Its formation energy is from bcc Cs (space group Im-3m), hcp Y (space group P6_3/mmc, ferromagnetic in MS2, unlike the real metal), solid Hg (space group R-3m) and trigonal Se (space group P3_121)."]}}, {"method": "revTPSS", "program": "VASP 6.6.1", "notes": ["In our tests this functional took one or more elements, which it isn't run on, to energies that seem too low by over 0.1 eV per atom. A compound could do the same."], "values": {"formation energy": -1.331}, "volume_above_measured_percent": 3.2}, {"method": "r²SCAN", "program": "our DFT code", "values": {"formation energy": -1.458, "cohesive energy": 3.6}, "volume_above_measured_percent": 4.2, "vCPU_hours": 0.11, "longest_run": "Our DFT code, r²SCAN single point (12 atoms, 120 k-points): 14 s on 4 vCPUs (AMD EPYC)"}, {"method": "r²SCAN", "program": "VASP 6.6.1", "values": {"formation energy": -1.458, "cohesive energy": 3.6}, "volume_above_measured_percent": 4.1}, {"method": "r²SCAN", "program": "ABINIT 10.8.3", "values": {"formation energy": -1.454}, "volume_above_measured_percent": 4.4}, {"method": "r²SCAN+D3", "program": "our DFT code", "values": {"formation energy": -1.466}, "volume_above_measured_percent": 1.2, "vCPU_hours": 0.088, "longest_run": "Our DFT code, r²SCAN+D3 single point (12 atoms, 24 k-points, spin-polarised): 16 s on 4 vCPUs (AMD EPYC)", "notes_on_the_results": {"notes": ["Its formation energy is from bcc Cs (space group Im-3m), hcp Y (space group P6_3/mmc, ferromagnetic in r²SCAN+D3, unlike the real metal; the moments lower it by about 40 meV per atom), solid Hg (space group R-3m) and trigonal Se (space group P3_121)."]}}, {"method": "r²SCAN+D4", "program": "our DFT code", "values": {"formation energy": -1.452}, "volume_above_measured_percent": 2.4, "vCPU_hours": 0.15, "longest_run": "Our DFT code, r²SCAN+D4 single point with band energies (12 atoms, 24 k-points, bands at 49 k-points): 19 s on 16 vCPUs (Intel Xeon)", "notes_on_the_results": {"notes": ["Its formation energy is from bcc Cs (space group Im-3m), hcp Y (space group P6_3/mmc, ferromagnetic in r²SCAN+D4, unlike the real metal; the moments lower it by about 40 meV per atom), solid Hg (space group R-3m) and trigonal Se (space group P3_121)."]}}, {"method": "r²SCAN+rVV10", "program": "our DFT code", "values": {"formation energy": -1.465, "cohesive energy": 3.79}, "volume_above_measured_percent": 0.7, "vCPU_hours": 0.12, "longest_run": "Our DFT code, r²SCAN+rVV10 relaxation (12 atoms, 24 k-points, 6 steps): 15 s on 4 vCPUs (AMD EPYC)", "notes_on_the_results": {"notes": ["Its formation energy is from bcc Cs (space group Im-3m), hcp Y (space group P6_3/mmc, ferromagnetic in r²SCAN+rVV10, unlike the real metal; the moments lower it by about 40 meV per atom), solid Hg (space group R-3m) and trigonal Se (space group P3_121)."]}}, {"method": "SCAN", "program": "VASP 6.6.1", "values": {"formation energy": -1.424}, "volume_above_measured_percent": 2.9, "notes_on_the_results": {"notes": ["Its formation energy is from bcc Cs (space group Im-3m), hcp Y (space group P6_3/mmc, ferromagnetic in SCAN, unlike the real metal), simple cubic Hg (space group Pm-3m; SCAN puts this form 1 meV per atom lower than α-Hg) and trigonal Se (space group P3_121)."]}}, {"method": "r²SCAN+rVV10, corrected for spin–orbit coupling", "program": "our DFT code", "structure_from": "r²SCAN+rVV10", "spin_orbit_shift_from": {"formation energy": "r²SCAN+rVV10+SOC in our DFT code"}, "values": {"formation energy": -1.473}, "vCPU_hours": 0.11, "longest_run": "Our DFT code, r²SCAN+rVV10+SOC single point with band energies (12 atoms, 20 k-points, bands at 8 k-points): 24 s on 16 vCPUs (AMD EPYC)", "notes_on_the_results": {"notes": ["Its formation energy is from bcc Cs (space group Im-3m), hcp Y (space group P6_3/mmc, ferromagnetic in r²SCAN+rVV10, unlike the real metal; the moments lower it by about 40 meV per atom), solid Hg (space group R-3m) and trigonal Se (space group P3_121)."]}}, {"method": "r²SCAN, corrected for spin–orbit coupling", "program": "our DFT code", "structure_from": "r²SCAN", "spin_orbit_shift_from": {"formation energy": "r²SCAN+SOC in our DFT code"}, "values": {"formation energy": -1.467}, "vCPU_hours": 0.12, "longest_run": "Our DFT code, r²SCAN+SOC single point with band energies (12 atoms, 20 k-points, bands at 8 k-points): 27 s on 16 vCPUs (AMD EPYC)"}], "hybrid functionals": [{"method": "B3LYP", "program": "our DFT code", "values": {"formation energy": -1.406}, "volume_above_measured_percent": 12.1, "vCPU_hours": 0.53, "longest_run": "Our DFT code, B3LYP relaxation (12 atoms, 20 k-points, 7 steps): 72 s on 16 vCPUs (AMD EPYC)", "notes_on_the_results": {"notes": ["Its formation energy is from bcc Cs (space group Im-3m), hcp Y (space group P6_3/mmc, antiferromagnetic in the lowest state that our search found in B3LYP, unlike the real metal), solid Hg (space group R-3m) and trigonal Se (space group P3_121)."]}}, {"method": "HSE06", "program": "our DFT code", "values": {"formation energy": -1.421}, "volume_above_measured_percent": 5.1, "vCPU_hours": 0.71, "longest_run": "Our DFT code, HSE06 relaxation (12 atoms, 20 k-points, 5 steps): 1.8 min on 16 vCPUs (AMD EPYC)", "notes_on_the_results": {"notes": ["Its formation energy is from bcc Cs (space group Im-3m), hcp Y (space group P6_3/mmc, ferromagnetic in the lowest state that our search found in HSE06, unlike the real metal; the moments lower it by about 50 meV per atom), solid Hg (space group R-3m) and trigonal Se (space group P3_121)."]}}, {"method": "HSE06", "program": "VASP 6.6.1", "values": {"formation energy": -1.424}, "volume_above_measured_percent": 5.0, "notes_on_the_results": {"notes": ["Its formation energy is from bcc Cs (space group Im-3m), hcp Y (space group P6_3/mmc, ferromagnetic in the lowest state that our search found in HSE06, unlike the real metal; the moments lower it by about 50 meV per atom), solid Hg (space group R-3m) and trigonal Se (space group P3_121)."]}}, {"method": "HSE06+D3", "program": "our DFT code", "values": {"formation energy": -1.472}, "volume_above_measured_percent": -3.6, "vCPU_hours": 0.48, "longest_run": "Our DFT code, HSE06+D3 relaxation (12 atoms, 20 k-points, 6 steps): 61 s on 16 vCPUs (AMD EPYC)", "notes_on_the_results": {"notes": ["Its formation energy is from bcc Cs (space group Im-3m), hcp Y (space group P6_3/mmc, antiferromagnetic in the lowest state that our search found in HSE06+D3, unlike the real metal), solid Hg (space group R-3m) and trigonal Se (space group P3_121)."]}}, {"method": "HSEsol", "program": "our DFT code", "values": {"formation energy": -1.446}, "volume_above_measured_percent": -0.1, "vCPU_hours": 1.9, "longest_run": "Our DFT code, HSEsol relaxation (12 atoms, 20 k-points, 6 steps): 4.9 min on 16 vCPUs (AMD EPYC)", "notes_on_the_results": {"notes": ["Its formation energy is from bcc Cs (space group Im-3m), hcp Y (space group P6_3/mmc, ferromagnetic in the lowest state that our search found in HSEsol, unlike the real metal), solid Hg (space group R-3m) and trigonal Se (space group P3_121)."]}}, {"method": "PBE0", "program": "our DFT code", "values": {"formation energy": -1.436}, "volume_above_measured_percent": 4.9, "vCPU_hours": 0.49, "longest_run": "Our DFT code, PBE0 relaxation (12 atoms, 20 k-points, 5 steps): 56 s on 16 vCPUs (AMD EPYC)", "notes_on_the_results": {"notes": ["Its formation energy is from bcc Cs (space group Im-3m), hcp Y (space group P6_3/mmc, ferromagnetic in the lowest state that our search found in PBE0, unlike the real metal), bcc Hg (space group Im-3m; PBE0 puts this form 18 meV per atom lower than α-Hg) and trigonal Se (space group P3_121)."]}}, {"method": "r²SCAN0", "program": "our DFT code", "values": {"formation energy": -1.559}, "volume_above_measured_percent": 3.5, "vCPU_hours": 0.69, "longest_run": "Our DFT code, r²SCAN0 single point (12 atoms, 24 k-points): 82 s on 16 vCPUs (Intel Xeon)", "notes_on_the_results": {"notes": ["Its formation energy is from bcc Cs (space group Im-3m), hcp Y (space group P6_3/mmc, antiferromagnetic in the lowest state that our search found in r²SCAN0, unlike the real metal), bcc Hg (space group Im-3m; r²SCAN0 puts this form 18 meV per atom lower than α-Hg) and trigonal Se (space group P3_121)."]}}, {"method": "r²SCANh", "program": "our DFT code", "values": {"formation energy": -1.5}, "volume_above_measured_percent": 3.9, "vCPU_hours": 0.4, "longest_run": "Our DFT code, r²SCANh relaxation (12 atoms, 20 k-points, 4 steps): 41 s on 16 vCPUs (AMD EPYC)", "notes_on_the_results": {"notes": ["Its formation energy is from bcc Cs (space group Im-3m), hcp Y (space group P6_3/mmc, ferromagnetic in the lowest state that our search found in r²SCANh, unlike the real metal; the moments lower it by about 75 meV per atom), bcc Hg (space group Im-3m; r²SCANh puts this form 12 meV per atom lower than α-Hg) and trigonal Se (space group P3_121)."]}}, {"method": "HSE06, corrected for spin–orbit coupling", "program": "our DFT code", "structure_from": "HSE06", "spin_orbit_shift_from": {"formation energy": "r²SCAN+SOC in our DFT code"}, "values": {"formation energy": -1.43}, "vCPU_hours": 0.48, "longest_run": "Our DFT code, HSE06+SOC single point (12 atoms, 10 k-points): 84 s on 16 vCPUs (AMD EPYC)", "notes_on_the_results": {"notes": ["Its formation energy is from bcc Cs (space group Im-3m), hcp Y (space group P6_3/mmc, ferromagnetic in the lowest state that our search found in HSE06, unlike the real metal; the moments lower it by about 50 meV per atom), solid Hg (space group R-3m) and trigonal Se (space group P3_121)."]}}]}, "without_a_value": [{"methods": ["AM05 in VASP"], "why": "Our set-up doesn't run it."}, {"methods": ["optB88-vdW in VASP"], "why": "Our set-up doesn't run it."}, {"methods": ["r²SCAN-L in VASP"], "why": "Our set-up doesn't run it."}, {"methods": ["OFR2 in VASP"], "why": "Our set-up doesn't run it."}], "notes_on_the_results": {"notes_on_several_methods": [{"methods": ["r²SCAN", "r²SCAN, corrected for spin–orbit coupling"], "note": "Its formation energy is from bcc Cs (space group Im-3m), hcp Y (space group P6_3/mmc, ferromagnetic in r²SCAN, unlike the real metal; the moments lower it by about 40 meV per atom), solid Hg (space group R-3m) and trigonal Se (space group P3_121)."}]}}